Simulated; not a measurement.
{"formula": "Li3Ce3PuS8", "space_group": "R-3m", "property": "magnetic ground state among collinear orders", "method": {"name": "r²SCAN", "program": "dft", "known_error": "On compounds of Ce, Yb and the actinides in our tests, it told rightly whether a magnet has a net moment or is an antiferromagnet in 29 of 41, and gave moments to 30 of 43 that have no magnetic order."}, "notes": ["The moments are spins alone, and a site's is that within a sphere whose radius is about 0.4 of its atom's shortest bond.", "A label such as S2 counts that element's sites, in the structure's order.", "The values with spin–orbit coupling rest on a further run, with no atom moved and the spins started along c. All the others leave it out. A small change in Ce's spin doesn't show that the coupling matters little.", "The polarisation is averaged over about 0.1 eV.", "r²SCAN leaves the 4f electron of trivalent Ce at the Fermi level, which can make an insulator a metal. A partly filled 4f shell has several states in r²SCAN, and a calculation can end in one that is up to 0.1 eV per atom above the lowest.", "A partly filled 5f shell has several states in r²SCAN, and a calculation can end in one that is up to 0.1 eV per atom above the lowest, with another gap and another ranking of the magnetic orders.", "The moments on plutonium are the spins alone, without the orbital moment, which opposes the spin and is usually as large or larger. The real moments on plutonium, and their order, may be quite different, or they may vanish. With five 5f electrons plutonium's real moment is about 1 μB at most, and with six it is zero, so a larger spin here doesn't mean a larger real moment.", "r²SCAN can give a metal moments that are too large, or that the real one lacks, and can choose the wrong order.", "The moment on Ce is the spin alone, without the orbital moment, which opposes the spin and is usually larger."], "caution": "Some of these results are doubtful; see the notes after them.", "values": {"magnetic_order": "ferromagnetic", "kind_of_order_is_decided_in_this_method": false, "net_moment_μB_per_formula_unit": 7.0, "magnetisation_T": 0.23, "site_moments_μB": {"Ce": 0.85, "Pu": 4.34, "S2": -0.05}, "spin_polarisation_at_fermi_level_percent": 100, "whole_band_gap_of_the_insulating_spin_eV": 2.8, "with_spin_orbit": {"sizes_of_spin_moments_μB": {"Ce": 0.85, "Pu": 4.11}, "net_spin_moment_μB_per_formula_unit": 6.82}, "without_it_on_the_same_k_points": {"sizes_of_spin_moments_μB": {"Ce": 0.82, "Pu": 4.41}, "net_spin_moment_μB_per_formula_unit": 7.0}, "list_of_orders_from_another_structure_or_filling": [{"order": "Ce opposed to Pu (spins opposed in none of the Ce–Ce pairs at 4.10 Å, none at 6.54 Å and all of the Ce–Pu pairs at 4.10 Å)", "energy_meV_per_magnetic_atom": -5.0}, {"order": "parallel spins", "energy_meV_per_magnetic_atom": 0}, {"order": "spins opposed in none of the Ce–Ce pairs at 4.10 Å, all at 6.54 Å and none of the Ce–Pu pairs at 4.10 Å", "energy_meV_per_magnetic_atom": 0.1}]}, "structure": {"cell": {"a": 8.194, "c": 18.297}, "sites": [["Li", "9d", 0.5, 0, 0.5], ["Ce", "9e", 0.5, 0, 0], ["Pu", "3a", 0, 0, 0], ["S", "6c", 0, 0, 0.2484], ["S", "18h", 0.1613, 0.8387, 0.0815]], "relaxed_in": "r²SCAN", "starting_structure": "a calculated one from the Alexandria database"}, "ground_state": {"method": "r²SCAN", "program": "dft", "energy_above_hull_meV_per_atom": 49}, "notes_on_the_results": {"notes": ["Opposed spins lay about as low or lower in the rougher runs, and that order may not have been relaxed in the structure by which parallel spins then gained, so the kind of order isn't decided.", "By their coarse meshes of k-points, the list's energies can be several meV off.", "The runs in the list of orders had another structure, spin state or filling of the orbitals than the ground state, so their energies don't measure the coupling of its spins.", "This is the lowest state found from 14 collinear starts. The list's distances and energies, per Ce or Pu atom, are from rougher runs with fewer k-points, on one structure close to the final one. With the two compared states relaxed and with the full k-points, the best other state (spins opposed in 2/3 of the Ce–Ce pairs at 4.10 Å, 2/3 at 6.54 Å and 2/3 of Ce–Pu at 4.10 Å) lies 11.0 meV per Ce or Pu atom higher. The list leaves out further states, from +22 up.", "Parallel spins gain 27 meV per Ce or Pu atom on leaving the crystal's symmetry, under which the electrons share a degenerate level's orbitals equally. That comes from filling some of those orbitals rather than others, together with the distortion, and mostly from the filling if the atoms hardly move.", "Spin–orbit coupling, which the search of orders leaves out, splits an f shell's levels by itself, so the real crystal may gain nothing by distorting.", "The ground state's Fermi level lies less than 0.1 eV below a gap of about 0.3 eV, with 1 hole between them for every 15 atoms. It is a half-metal, with its gap in the minority spin. r²SCAN puts the filled 5f levels of plutonium too high and the empty ones too low, which can close a gap, and then makes its magnetic order and spin polarisation unreliable."]}}